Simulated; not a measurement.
{"formula": "Na3Pt9B5", "space_group": "Cmcm", "property": "plasma frequency and Fermi velocity", "method": {"name": "r²SCAN", "program": "The DFT code and BoltzTraP2 26.3.1", "known_error": "In our tests on 28 metals, its plasma frequencies missed the measured ones by 13% in the median and were mostly too high, most of all in the magnets Fe and FeSn, at 1.7 and 2.6 times the measured."}, "notes": ["BoltzTraP2 interpolated the bands from 571 irreducible k-points. The sums over the Fermi surface are at 300 K, without spin–orbit coupling. The plasma frequency is Drude's, unscreened. All electrons are taken to have one mean free path λ, which isn't calculated. Correlations that make electrons heavier are left out."], "values": {"plasma_frequency_eV": 2.6, "rms_fermi_velocity_1e5_m_per_s": 5.62, "resistivity_times_mean_free_path_1e-16_ohm_m2": 45.7, "lowest_plasma_frequency_eV": 1.94, "highest_plasma_frequency_eV": 3.45, "resistivity_times_mean_free_path_along_best_axis_1e-16_ohm_m2": 31.3, "resistivity_times_mean_free_path_along_worst_axis_1e-16_ohm_m2": 75.5}, "structure": {"cell": {"a": 5.556, "b": 11.45, "c": 15.182}, "sites": [["Na", "4c", 0, 0.3158, 0.25], ["Na", "8f", 0, 0.4414, 0.0855], ["Pt", "4a", 0, 0, 0], ["Pt", "8f", 0, 0.1268, 0.6567], ["Pt", "8g", 0.2461, 0.5896, 0.25], ["Pt", "16h", 0.2479, 0.184, 0.0787], ["B", "4c", 0, 0.73, 0.25], ["B", "8f", 0, 0.0562, 0.1469], ["B", "8f", 0, 0.189, 0.528]], "relaxed_in": "r²SCAN", "starting_structure": "a measured one from the Crystallography Open Database"}, "ground_state": {"method": "r²SCAN", "program": "dft", "energy_above_hull_meV_per_atom": 0, "magnetic_order": "none"}, "notes_on_the_results": {"notes": ["The plasma frequency is 3.45 eV along a, 2.13 along b and 1.94 along c, with a root mean square of 2.60. On their own k-mesh, these sums have 0.12 states per eV and atom at the Fermi level.", "The resistivity times λ is 31.3 × 10⁻¹⁶ Ω m² along a, 48.9 along b and 75.5 along c, with a harmonic mean of 45.7."]}, "run_times": {"this_property": ["r²SCAN single point with band energies, 7 runs (34 atoms, 96 k-points): from 23 s (bands at 42 k-points) to 2.2 min (bands at 571 k-points) on 16 vCPUs (AMD EPYC), summing to 9.0 min.", "BoltzTraP2, band interpolation and Boltzmann transport, 4 runs (34 atoms): from 4 s (7 bands, 42 irreducible k-points) to 7 s (8 bands, 571 irreducible k-points) on 4 vCPUs (AMD EPYC), summing to 21 s.", "Together these used 2.4 vCPU-hours."]}}